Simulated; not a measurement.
{"formula": "Zn(OH)F", "space_group": "Pnma", "property": "spin–orbit splittings at the band edges", "method": {"name": "r²SCAN with spin–orbit coupling", "program": "dft", "known_error": "In our tests on 11 semiconductors with no atom heavier than tellurium, r²SCAN's split-off energies were typically 5% under the measured ones (in Carrier and Wei, arXiv:cond-mat/0403409), while its gaps are usually too narrow, and its spin splittings have had only one test against measurement (Sakano et al., arXiv:1205.3005)."}, "notes": ["The bands, and so the gap, were made self-consistent with spin–orbit coupling, with no atom moved.", "The crystal has an inversion, which with time reversal keeps every level twofold, so no band's spins are split.", "The remaining notes are on the crystal's structure and ground state.", "A real form can lie above another if it is made at high pressure or temperature. DFT can also misrank two forms, as r²SCAN puts rutile above anatase, and hcp Co above bcc.", "The gap in r²SCAN is typically 20 to 30% too narrow, by our tests."], "caution": "The crystal's structure or ground state is in some doubt; see the notes after the results.", "structure": {"cell": {"a": 10.312, "b": 3.127, "c": 4.63}, "sites": [["Zn", "4c", 0.1286, 0.25, 0.0153], ["O", "4c", 0.4462, 0.25, 0.29], ["H", "4c", 0.4213, 0.25, 0.0884], ["F", "4c", 0.3007, 0.25, 0.7811]], "relaxed_in": "r²SCAN", "starting_structure": "a measured one from the Crystallography Open Database"}, "values": {"r²SCAN_gap_without_the_coupling_eV": 3.4, "r²SCAN_gap_with_the_coupling_eV": 3.4, "valence_top_at": "Γ", "conduction_bottom_at": "Γ", "valence_spin_splitting_meV": 0, "valence_spin_splitting_coefficient_α_eV_Å": 0, "conduction_spin_splitting_meV": 0, "conduction_spin_splitting_coefficient_α_eV_Å": 0}, "measured": ["Measured on Zn(OH)F (Pna21): optical gap 3.6 eV (298 K, direct transition assumed in Tauc analysis, UV-Vis Tauc plot).", "Measured on Zn(OH)F (Pna21): optical gap 3.25 eV (298 K, indirect transition assumed in Tauc analysis, UV-Vis Tauc plot)."], "ground_state": {"method": "r²SCAN", "program": "dft", "energy_above_hull_meV_per_atom": 25, "magnetic_order": "none"}, "notes_on_the_results": {"notes": ["Without the coupling, neither edge is a threefold level that lies clear of the other bands, so no split-off energy is given.", "The remaining notes are on the crystal's structure and ground state.", "The crystal lies 25 meV per atom above another structure of this formula, one built by analogy with a form of CdOHF, in space group P2_12_12_1."]}, "run_times": {"this_property": ["r²SCAN+SOC single point with band energies (16 atoms, 64 k-points, with a search for the band edges over many further k-points): 10 s on 16 vCPUs (AMD EPYC)."]}}